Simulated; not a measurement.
{"formula": "WFe6Al5", "space_group": "Cmmm", "property": "electric field gradients and quadrupole couplings", "method": {"name": "r²SCAN", "program": "dft", "known_error": "In our tests on 74 crystals, none a known magnet or with a U, 83 quadrupole couplings lay typically 10% from the measured ones, but small ones can be far off, and in four salts with nearly degenerate d orbitals Fe's Mössbauer splittings were mostly 1.6 to 3 times too large."}, "notes": ["The gradients are for atoms at rest. Vzz is the tensor's principal value of largest size. A coupling is the size of eQVzz/h, for the isotope's tabulated quadrupole moment Q (Stone, IAEA, INDC(NDS)-0833, 2021). A site's number counts its element's sites in the structure's order.", "Spin–orbit coupling is left out, which can move the gradients at and beside W. In our tests it moved some heavy elements' by next to nothing, and Bi's in Bi₂Se₃ by over half.", "We haven't compared a gradient at W with measurement, so the known error doesn't cover it.", "The gradients are those of the magnetic state, whose order, uneven filling of the orbitals or slight distortion can give a site a gradient or an asymmetry that the structure's symmetry forbids. Where it makes a site's atoms differ, the largest is given. An NQR line leaves out the hyperfine field of that order, which would split it.", "The remaining notes are on the crystal's structure and ground state.", "r²SCAN puts the magnetic metals Cr, Fe and Co too low in energy beside many of their compounds, so one that has been made can seem unstable, most of all where that element is among its competing phases.", "r²SCAN can give a metal moments that are too large, or that the real one lacks, and can choose the wrong order."], "caution": "Some of these results are doubtful; see the notes after them.", "values": {"sites": {"W": {"Vzz_1e21_V_per_m2": -5.68, "asymmetry": 0.94}, "Fe1": {"Vzz_1e21_V_per_m2": -0.85, "asymmetry": 0.38}, "Fe2": {"Vzz_1e21_V_per_m2": -2.68, "asymmetry": 0.09}, "Al1": {"Vzz_1e21_V_per_m2": -1.33, "asymmetry": 0.35, "Vzz_axis": "along c", "isotope": "27Al", "quadrupole_coupling_size_MHz": 4.72, "highest_NQR_line_MHz": 1.38}, "Al2": {"Vzz_1e21_V_per_m2": -0.41, "asymmetry": 0.6, "Vzz_axis": "along b", "isotope": "27Al", "quadrupole_coupling_size_MHz": 1.44, "highest_NQR_line_MHz": 0.408}, "Al3": {"Vzz_1e21_V_per_m2": 0.25, "asymmetry": 0.33, "Vzz_axis": "along c", "isotope": "27Al", "quadrupole_coupling_size_MHz": 0.902, "highest_NQR_line_MHz": 0.265}}}, "structure": {"cell": {"a": 4.152, "b": 12.301, "c": 5.725}, "sites": [["W", "2a", 0, 0, 0], ["Fe", "4l", 0, 0.5, 0.2477], ["Fe", "8n", 0, 0.1668, 0.2536], ["Al", "2d", 0, 0, 0.5], ["Al", "4i", 0, 0.3344, 0], ["Al", "4j", 0, 0.3372, 0.5]], "relaxed_in": "r²SCAN", "starting_structure": "a calculated one from the Alexandria database"}, "ground_state": {"method": "r²SCAN", "program": "dft", "energy_above_hull_meV_per_atom": 75, "magnetic_order": "antiferromagnetic"}, "notes_on_the_results": {"notes": ["By Löwdin's projections, Al1's p orbital along the axis of Vzz holds 0.95 electrons, and the two across it 0.80 each on average; Al2's p orbital along the axis of Vzz holds 0.86 electrons, and the two across it 0.83 each on average; Al3's p orbital along the axis of Vzz holds 0.81 electrons, and the two across it 0.83 each on average. These counts move charge from anions to cations, so they compare only between sites with like neighbours, and to about 0.03 electron. In our tests an imbalance of under 0.2 electron followed the gradient poorly.", "At W, Fe1 and Fe2, a coarser mesh of k-points may change the gradient by up to a quarter, or by 0.04 × 10²¹ V/m² where it is small.", "Where the asymmetry is near 1, Vzz's sign and axis say little."]}, "run_times": {"this_property": ["r²SCAN single point with electric field gradients, 2 runs (12 atoms, spin-polarised): 2.0 min (576 k-points) and 4.3 min (1,296 k-points) on 16 vCPUs (AMD EPYC).", "r²SCAN single point (12 atoms, 576 k-points, spin-polarised): 2.5 min on 16 vCPUs (AMD EPYC).", "Together these used 2.4 vCPU-hours."]}}